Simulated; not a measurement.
{"formula": "Ta2FeIr9", "space_group": "P4/mmm", "property": "magnetic moments under pressure", "method": {"name": "r²SCAN, from cells of slightly less and more volume with the shape and atoms relaxed, at 0 K", "program": "dft", "known_error": "In our tests of r²SCAN on three strongly magnetic metals, the net moment's fall with pressure was within 12% of the measured one in two of them, but three times too small in YFe₂, and in 29 crystals whose d ln m/d ln V was 1 or more, another meta-GGA found no magnetic order in half, and typically differed by a factor of two in the rest."}, "notes": ["The values leave out spin–orbit coupling.", "The remaining notes are on the crystal's structure and ground state.", "r²SCAN puts the magnetic metals Cr, Fe and Co too low in energy beside many of their compounds, so one that has been made can seem unstable, most of all where that element is among its competing phases.", "r²SCAN can give a metal moments that are too large, or that the real one lacks, and can choose the wrong order."], "caution": "The crystal's structure or ground state is in some doubt; see the notes after the results.", "values": {"log_moment_slope_with_log_volume": 0.67, "hydrostatic_bulk_modulus_GPa": 332}, "structure": {"cell": {"a": 3.879, "c": 11.577}, "sites": [["Ta", "2g", 0, 0, 0.3285], ["Fe", "1a", 0, 0, 0], ["Ir", "1c", 0.5, 0.5, 0], ["Ir", "2e", 0, 0.5, 0.5], ["Ir", "2h", 0.5, 0.5, 0.3325], ["Ir", "4i", 0, 0.5, 0.1639]], "relaxed_in": "r²SCAN", "starting_structure": "a calculated one from the Alexandria database"}, "ground_state": {"method": "r²SCAN", "program": "dft", "energy_above_hull_meV_per_atom": 14, "magnetic_order": "antiferromagnetic", "kind_of_order_is_decided_in_this_method": false}, "notes_on_the_results": {"notes": ["With 2% less and more volume (steps of 0.02 in ln V), and the shape and atoms relaxed, in the same magnetic order, the pressure changes by +6.96 and −6.32 GPa, which is a bulk modulus of 332 GPa. Each 1% of volume changes a by 0.34% and c by 0.33%.", "The integral of the spin density's size, which is 0.38 μB per atom, changes by −1.38% when squeezed and by +1.32% when stretched, so d ln m/d ln V is 0.67.", "The remaining notes are on the crystal's structure and ground state.", "The magnetic order is undecided, since the lowest states are too close to rank with confidence."]}, "run_times": {"this_property": ["r²SCAN relaxation in a fixed cell, 5 runs (24 atoms, 324 k-points, spin-polarised): from 83 s (2 steps) to 2.2 min (4 steps) on 16 vCPUs (Intel Xeon), summing to 8.7 min."]}}